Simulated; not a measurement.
{"formula": "Ag2SiSe3", "space_group": "Cmc2_1", "property": "spontaneous polarisation and its reversal", "method": {"name": "r²SCAN+rVV10, by the Berry phase along a path from a relaxed non-polar structure, at 0 K", "program": "The DFT code, with our own scripts for that structure, the path, the branch and the barrier", "known_error": "No measurement tests this route's polarisation, but those of 22 ferroelectric phases were typically 28% from the measured ones in our tests."}, "notes": ["The polarisation by this route is the change from the reference, a non-polar structure halfway to the reversed crystal, on the one branch that the Berry phase follows over 10 points of a path from there to the crystal, which are interpolated and not relaxed. It is the charge that this route carries, and one that moves other atoms, or turns whole molecules, can give another size or the opposite sign.", "The reference was relaxed with its symmetry held, and is given with its own axes, origin and order of sites.", "The reference is the top of the path. Another route could be easier.", "Of five far references that were found, DFT was given only the one that a learned potential, PET-OMat, chose after relaxing each itself. No value here is the potential's.", "References were sought only in the crystal's primitive cell. An antipolar order that needs a larger cell wasn't tried, and could lie far lower, even below the crystal.", "The remaining notes are on the crystal's structure and ground state.", "r²SCAN+rVV10 puts Cu's and Ag's filled d levels too high, so such a compound's gap is typically 0.6 to 1.1 eV too narrow, and can close."], "caution": "Some of these results are doubtful; see the notes after them.", "values": {"spontaneous_polarisation_μC_per_cm2": null, "switching_barrier_upper_bound_meV_per_atom": 137, "polar_well_depth_upper_bound_meV_per_atom": 137, "ideal_switching_field_upper_bound_MV_per_cm": null, "polarisation_by_this_route_μC_per_cm2": 48.8, "its_components_along_the_axes_μC_per_cm2": {"c": 48.8}, "quanta_between_branches_μC_per_cm2": {"c": 36.7}, "shifts_along_the_polarisation_Å": {"Ag": 0.9, "Si": 0.65, "Se1": -0.27, "Se2": 0.14}, "reference_band_gap_eV": 0.24, "reference_energy_above_the_crystal_meV_per_atom": 137, "reference_structure": {"space_group": "Cmcm", "cell": {"a": 13.132, "b": 8.536, "c": 5.124}, "sites": [["Ag", "8g", 0.1753, 0.105, 0.25], ["Si", "4c", 0, 0.6568, 0.25], ["Se", "4c", 0, 0.3895, 0.25], ["Se", "8g", 0.1503, 0.7887, 0.25]]}}, "structure": {"cell": {"a": 11.922, "b": 7.333, "c": 6.635}, "sites": [["Ag", "8b", 0.1435, 0.1347, 0], ["Si", "4a", 0, 0.3433, 0.4625], ["Se", "4a", 0, 0.3645, 0.8232], ["Se", "8b", 0.1601, 0.2025, 0.3851]], "relaxed_in": "r²SCAN+rVV10", "starting_structure": "a calculated one, made by putting other elements into a structure from the Materials Project or the Crystallography Open Database and relaxing it with the learned potential PET-OMat"}, "ground_state": {"method": "r²SCAN+rVV10", "program": "dft", "energy_above_hull_meV_per_atom": 40, "magnetic_order": "none"}, "notes_on_the_results": {"notes": ["The polarisation is given as this route's and not as the crystal's, since the route breaks covalent bonds of Se and Si, and so doesn't show that a field could reverse the crystal.", "The shifts of the crystal's sites run from the reference to the crystal, and are measured from the mean of the Se atoms. The largest shift in any direction is 1.00 Å, of Ag.", "No switching field is given, since the polarisation, as interpolated over 8 even steps, grows only slowly along part of the path, or falls there.", "The path has a gap at every point that was calculated.", "The search went on to far references, which take a large shear, or a shift of over 1.2 Å for some atom or 0.56 Å as a root mean square, but any that DFT was given couldn't be relaxed, or changed too far as it relaxed.", "The remaining notes are on the crystal's structure and ground state.", "Another structure of this formula, one built by analogy with a form of Ag₂SiS₃, in space group P2_1/c, lies 18 meV per atom below the crystal."]}, "run_times": {"this_property": ["r²SCAN+rVV10 relaxation, 4 runs (12 atoms): from 6 s (72 k-points, 2 steps) to 50 s (162 k-points, 8 steps) on 16 vCPUs (Intel Xeon), summing to 1.9 min.", "r²SCAN+rVV10 single point (12 atoms, 120 k-points): 25 s on 4 vCPUs (Intel Xeon).", "r²SCAN+rVV10 single point (12 atoms, 384 k-points): 24 s on 16 vCPUs (Intel Xeon).", "r²SCAN+rVV10 single point with band energies (12 atoms, 80 k-points, bands at 87 k-points): 22 s on 16 vCPUs (Intel Xeon).", "r²SCAN+rVV10 single point with band energies (12 atoms, 80 k-points, bands at 11 k-points): 18 s on 4 vCPUs (Intel Xeon).", "r²SCAN+rVV10 single point with Berry-phase polarisation, 12 runs (12 atoms, 150 k-points): 29 to 68 s each on 4 vCPUs (Intel Xeon), summing to 8.5 min.", "The learned potential PET-OMat, screening of polarisation-switching paths (12 atoms, 5 paths): 23 s on 4 vCPUs (AMD EPYC).", "Together these used 81 vCPU-minutes."]}}